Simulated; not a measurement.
{"formula": "CuI", "space_group": "F-43m", "property": "the electronic permittivity and Born charges in a chosen functional, on the same structure", "method": {"name": "the electrons' response, starting from the crystal as relaxed in r²SCAN+rVV10", "program": "our DFT code", "settings": {"functional": "pbesol"}, "run_in": "PBEsol", "as_run": ["Our DFT code calculated the response to a field by perturbation theory in PBEsol, on the structure from r²SCAN+rVV10."], "by_quantity": ["birefringence: PBEsol, on the structure from r²SCAN+rVV10, of the electrons alone, at long wavelengths; in size", "electronic permittivity: PBEsol, on the structure from r²SCAN+rVV10", "refractive index: PBEsol, on the structure from r²SCAN+rVV10, of the electrons alone, at long wavelengths"], "in_general": "Perturbation theory in the chosen functional, with no U, gives the electrons' response to a uniform field, with local fields and exchange and correlation. The structure and magnetic order stay the ground state's, so a difference between functionals is the electrons' alone. Against about 20 crystals' measurements, the mean permittivity in PBEsol was typically 10% high, in r²SCAN 4% high and in HSE06 2% off, more at narrow gaps. Our DFT code, or in a repeat VASP, gives the permittivity and the Born charges, and our own scripts impose the crystal's symmetry and the charges' sum rule, and take square roots for the indices."}, "notes": ["Our DFT code calculated the response to a field by perturbation theory in PBEsol, on the structure from r²SCAN+rVV10."], "values": {"electronic_permittivity_in_PBEsol": 6.66, "refractive_index_in_PBEsol": 2.581, "birefringence_in_PBEsol": 0}, "structure": {"cell": {"a": 5.981}, "sites": [["Cu", "4a", 0, 0, 0], ["I", "4c", 0.25, 0.25, 0.25]], "relaxed_in": "r²SCAN+rVV10", "starting_structure": "a measured one from the Crystallography Open Database"}, "notes_on_the_results": {"notes": ["Electronic permittivity ε∞, with the ions held: 6.66. Well below the gap and above the vibrations, the mean gives a refractive index of 2.581.", "Born charges in e, as means over directions: Cu +1.04, I −1.04."]}, "run_times": {"this_calculation": ["Our DFT code, PBEsol single point (2 atoms, 7×7×7 k-mesh): 1 s on 4 vCPUs (Intel Xeon).", "Our DFT code, PBEsol DFPT permittivity and Born charges with their ground state (2 atoms, 7×7×7 k-mesh, 8×8×8 k-mesh for the field's response in a reduced basis): 13 s on 4 vCPUs (Intel Xeon).", "Together these used 56 vCPU-seconds."]}}